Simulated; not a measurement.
{"formula": "CdF2", "space_group": "Fm-3m", "property": "the elastic constants, and the bulk, shear and Young's moduli", "method": {"name": "small strains, starting from the crystal as relaxed in LAK", "program": "VASP 6.6.1", "run_in": "LAK", "as_run": ["VASP strained the relaxed crystal, in LAK."], "in_general": "The cell is strained slightly along each independent direction, its atoms are relaxed, and the elastic constants are read from the stresses, in the ground state's own method and magnetic order. The moduli are Hill's means for a dense polycrystal at 0 K. They say how a perfect crystal gives at first, and nothing of when it yields or breaks. Our DFT code, VASP or ABINIT gives the forces and stresses, and our own scripts fit the constants to them. Outside our DFT code they also relax the atoms, and they correct VASP's stress for its cutoff."}, "notes": ["VASP strained the relaxed crystal, in LAK."], "structure": {"cell": {"a": 5.436}, "sites": [["Cd", "4a", 0, 0, 0], ["F", "8c", 0.25, 0.25, 0.25]], "relaxed_in": "LAK", "starting_structure": "a measured one from the Crystallography Open Database"}, "values": {"bulk_modulus_in_GPa": 116, "shear_modulus_in_GPa": 38, "Young's_modulus_in_GPa": 102}, "notes_on_the_results": {"notes": ["Elastic constants in GPa (atoms relaxed under strains of about 1%): C₁₁ = 194, C₁₂ = 76.5, C₄₄ = 28.1.", "A polycrystal, by Hill's mean: bulk modulus 116 GPa, shear modulus 37.9 GPa, Young's modulus 102 GPa, Poisson's ratio 0.35."]}, "run_times": {"this_calculation": ["The learned potential PET-OMat, finite-difference Hessian to precondition DFT's relaxation, 2 runs (3 atoms): 9 to 10 s each on 4 vCPUs (AMD EPYC).", "VASP, LAK relaxation in a fixed cell for the elastic constants, 2 runs (3 atoms, 432 k-points, 2 steps): 59 to 60 s each on 4 vCPUs (AMD EPYC).", "Together these used 9.2 vCPU-minutes."]}}